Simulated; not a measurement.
{"formula": "ZrGeO4", "space_group": "I4_1/a", "property": "point defect", "of": {"defect": "interstitial H"}, "method": {"name": "DD-RSH-CAM supercell at one k-point, with the atoms held where r²SCAN left them after a search in PBEsol, and corrected for its size", "program": "VASP 6.6.1, with our DFT code for the band gap and the permittivities, and pydefect 0.10.1 for the correction", "known_error": "Hydrogen's levels were 0.13 eV from measured ones on average in eight semiconductors, though in wide gaps it came out deep where a shallow state is also seen."}, "notes": ["Charges from +1 to −1 were calculated, in a supercell of 96 atoms whose images lie 9.7 Å apart. There, at one mean-value k-point, away from Γ, VASP relaxed ten defect structures with PBEsol, and then, with r²SCAN, the best at each charge that the defect held. A relaxation stops, often at its first step in the second functional, once it is predicted to gain under 4 meV more in the first or 8 meV in the second, and that gain is counted. One that runs out of steps may have up to 50 meV left. The size correction (after Kumagai and Oba) uses a static permittivity of 14.5 to 18.4 by axis.", "VASP then ran DD-RSH-CAM on four of the defect's structures and on the perfect cell, with the atoms held. Those are the states that were stable in r²SCAN or might become so, and the hybrid hasn't tested any other charge. The valence-band top is the perfect cell's highest level, moved by r²SCAN's step from its k-point to the true top, and the gap of 7.0 eV is DD-RSH-CAM's by our DFT code. DD-RSH-CAM's share of exact exchange falls from 100% at short range to 22% at long range, which is the inverse of the crystal's electronic permittivity, and is half way between at 0.3 Å. Where a band edge is made of d levels whose shell isn't full, DD-RSH-CAM's gap can be far too wide: by 1 to 3 eV in the monoxides from MnO to NiO (Liu et al., 2020, J. Phys.: Condens. Matter 32, 015502). In our tests it is 0.7 eV too wide in TiO₂, whose shell is empty, and in LiCoO₂, whose cobalt has no moment, it is 6.5 eV where HSE06 gives 4.2.", "Only its likeliest places were calculated, so a lower one may have been missed. Only the nearest neighbours are listed, so longer bonds may be left out.", "The remaining notes are on the crystal's structure and ground state.", "The gap in r²SCAN is typically 20 to 30% too narrow, by our tests."], "values": {"host_band_gap_eV": 6.97, "stable_charges": [1, -1], "transition_levels": [{"charges": "+1/-1", "above_valence_band_eV": 5.29, "below_conduction_band_eV": 1.68}]}, "structure": {"origin_choice": 2, "cell": {"a": 4.872, "c": 10.595}, "sites": [["Zr", "4a", 0, 0.25, 0.125], ["Ge", "4b", 0, 0.25, 0.625], ["O", "16f", 0.172, 0.0166, 0.2935]], "relaxed_in": "r²SCAN", "starting_structure": "a measured one from the Crystallography Open Database"}, "ground_state": {"method": "r²SCAN", "program": "our DFT code", "energy_above_hull_meV_per_atom": 0, "magnetic_order": "none"}, "notes_on_the_results": {"notes": ["As the Fermi level rises through the gap, the defect's charge goes from +1 to −1. (+1/−1) lies 5.29 eV above the valence-band top and 1.68 eV below the conduction-band bottom. It takes more than one electron at once (negative U), and there the charge 0 lies 0.85 eV higher.", "Counting from the valence-band top, the study from r²SCAN's energies, in HSE06's gap of 5.8 eV, has (+1/−1) at 4.38 eV. That puts (+1/−1) 1.40 eV below HSE06's conduction-band bottom.", "At a charge of +1, it has 1 O at 1.00 Å. At a charge of −1, it has 1 Ge at 1.49 Å."]}, "run_times": {"this_property": ["Our DFT code, r²SCAN DFPT permittivity and Born charges with their ground state (12 atoms, 75 k-points, further k-points of its own for the field's response): 6 s on 16 vCPUs (AMD EPYC).", "Our DFT code, RPA@r²SCAN dielectric matrix at one q-point with its ground state (12 atoms, 9 k-points, 1,129 empty bands, 150 eV screening cutoff): 11 s on 16 vCPUs (AMD EPYC).", "Our DFT code, DD-RSH-CAM single point (12 atoms, 4×4×4 k-mesh): 18 s on 16 vCPUs (AMD EPYC).", "Our DFT code, DD-RSH-CAM's screened stand-in single point with band energies (12 atoms, 4×4×4 k-mesh, bands at 4 k-points): 37 s on 16 vCPUs (AMD EPYC).", "Our DFT code, r²SCAN single point (12 atoms, 75 k-points): 4 s on 4 vCPUs (Intel Xeon).", "Our DFT code, HSE06 single point with band energies (12 atoms, 4×4×4 k-mesh, bands at 4 k-points): 38 s on 16 vCPUs (AMD EPYC).", "Our DFT code, r²SCAN single point with band energies (12 atoms, 147 k-points, bands at 4 k-points): 8 s on 4 vCPUs (AMD EPYC).", "Our DFT code, r²SCAN DFPT Γ-point phonons, permittivity and Born charges with their ground state (12 atoms, 75 k-points, further k-points of its own for the field's response): 14 s on 16 vCPUs (AMD EPYC).", "pydefect, finite-size charge corrections, 18 runs: 2 to 4 s each on 4 vCPUs (AMD EPYC), summing to 49 s.", "Its runs, timed or not, include those on the perfect crystal, and the semilocal search for the defect's structures."]}}